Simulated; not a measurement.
{"formula": "La6Cu6O17", "space_group": "P312", "property": "magnetic ground state among collinear orders", "method": {"name": "r²SCAN", "program": "dft", "known_error": "On oxides and halides that come out as metals without a U in our tests, it told rightly whether a magnet has a net moment or is an antiferromagnet in 25 of 44, and gave moments to 32 of 38 that have no magnetic order. Its competing phases and elements may have used one too. Put on one zero, their energies agreed within 0.13 meV per atom in nine of ten, but about one magnetic run in fifty ended in another state."}, "caution": "Some of these results are doubtful; see the notes after them.", "structure": {"cell": {"a": 6.682, "c": 10.476}, "sites": [["La", "2g", 0, 0, 0.2058], ["La", "2h", "1/3", "2/3", 0.2547], ["La", "2i", "2/3", "1/3", 0.2768], ["Cu", "3j", 0.503, 0.497, 0], ["Cu", "3k", 0.1613, 0.8387, 0.5], ["O", "1a", 0, 0, 0], ["O", "1b", 0, 0, 0.5], ["O", "1c", "1/3", "2/3", 0], ["O", "1d", "1/3", "2/3", 0.5], ["O", "1e", "2/3", "1/3", 0], ["O", "6l", 0.0042, 0.3213, 0.3557], ["O", "6l", 0.3767, 0.0108, 0.8442]], "relaxed_in": "r²SCAN", "starting_structure": "a calculated one from the Alexandria database"}, "values": {"magnetic_order": "none", "kind_of_order_is_decided_in_this_method": true, "net_moment_μB_per_formula_unit": 0.0}, "ground_state": {"method": "r²SCAN", "program": "dft", "energy_above_hull_meV_per_atom": 81}, "notes_on_the_results": {"notes": ["Another structure of this formula, one from the Materials Project in space group C2/m, lies 12 meV per atom below the crystal.", "No lower state came from starting with parallel or opposed spins.", "By the formula's charges, there are holes on its Cu or its anions, which r²SCAN may spread too far. So the real crystal may have moments or a gap, as most other salts with such holes do in our calculations."]}}